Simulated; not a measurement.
{"formula": "Na2[B(OH)4]Cl", "space_group": "P4/nmm", "property": "infrared spectrum", "method": {"name": "r²SCAN, from the harmonic vibrations at Γ and the Born charges", "program": "dft", "known_error": "In our tests of r²SCAN on 200 measured infrared and Raman lines of 41 crystals, half of the frequencies were within 1.6% and nine in ten within 7%, soft ones worst, but no intensity was compared with a measurement."}, "notes": ["By symmetry, the optical modes are 5A1g + 5B1g + 2B2g + 8Eg, seen in Raman spectra alone; 7A2u + 10Eu, seen in infrared spectra alone; and 3A1u + 2A2g + 4B1u + 5B2u, seen in neither.", "Only a few kinds of bond are examined in naming a mode's motion, so it may also stretch others.", "The lines are at their harmonic, transverse frequencies. Stability away from Γ wasn't calculated. Intensities are areas, averaged over directions and for a mole of the formula as it's written. A relative one has the largest as 100, and is null where symmetry forbids the line. Brackets give the direction of the field that is absorbed. Only the main shares of the kinetic energy are given.", "Harmonic stretches of bonds to H lie several per cent above the real ones.", "The remaining notes are on the crystal's structure and ground state.", "The gap in r²SCAN is typically 20 to 30% too narrow, by our tests."], "caution": "Some of these results are doubtful; see the notes after them.", "values": {"infrared_active_lines": 17, "strongest_line_cm-1": 3664, "its_intensity_km_per_mol": 1463, "total_intensity_km_per_mol": 5518, "highest_polar_longitudinal_frequency_cm-1": 3707, "lines": [{"frequency_cm-1": 119, "symmetry": "Eg", "relative_intensity": null, "raman_active": true, "kinetic_energy": "Cl 48%, O 43%"}, {"frequency_cm-1": 125, "symmetry": "B1u", "relative_intensity": null, "raman_active": false, "kinetic_energy": "Na 55%, O 42%"}, {"frequency_cm-1": 127, "symmetry": "A1u", "relative_intensity": null, "raman_active": false, "kinetic_energy": "Na 96%"}, {"frequency_cm-1": 141, "symmetry": "A1g", "relative_intensity": null, "raman_active": true, "kinetic_energy": "Cl 100%"}, {"frequency_cm-1": 145, "symmetry": "A2g", "relative_intensity": null, "raman_active": false, "kinetic_energy": "O 94%", "motion": "turns H₄BO₄ groups"}, {"frequency_cm-1": 146, "symmetry": "Eu (⊥ c)", "relative_intensity": 0, "raman_active": false, "kinetic_energy": "Na 42%, Cl 40%, O 15%"}, {"frequency_cm-1": 147, "symmetry": "Eu (⊥ c)", "relative_intensity": 2, "raman_active": false, "kinetic_energy": "Na 64%, O 32%"}, {"frequency_cm-1": 152, "symmetry": "B1g", "relative_intensity": null, "raman_active": true, "kinetic_energy": "O 83%", "motion": "shifts H₄BO₄ groups"}, {"frequency_cm-1": 157, "symmetry": "A2u (∥ c)", "relative_intensity": 5, "raman_active": false, "kinetic_energy": "Cl 74%, Na 19%"}, {"frequency_cm-1": 161, "symmetry": "B1u", "relative_intensity": null, "raman_active": false, "kinetic_energy": "Na 98%"}, {"frequency_cm-1": 184, "symmetry": "Eg", "relative_intensity": null, "raman_active": true, "kinetic_energy": "O 60%, Cl 29%"}, {"frequency_cm-1": 187, "symmetry": "Eu (⊥ c)", "relative_intensity": 11, "raman_active": false, "kinetic_energy": "Na 70%, O 24%"}, {"frequency_cm-1": 195, "symmetry": "Eg", "relative_intensity": null, "raman_active": true, "kinetic_energy": "O 71%, Cl 22%", "motion": "turns H₄BO₄ groups"}, {"frequency_cm-1": 205, "symmetry": "Eu (⊥ c)", "relative_intensity": 3, "raman_active": false, "kinetic_energy": "Na 65%, Cl 31%"}, {"frequency_cm-1": 217, "symmetry": "B2u", "relative_intensity": null, "raman_active": false, "kinetic_energy": "Na 100%"}, {"frequency_cm-1": 218, "symmetry": "B1u", "relative_intensity": null, "raman_active": false, "kinetic_energy": "O 53%, Na 46%"}, {"frequency_cm-1": 224, "symmetry": "A2u (∥ c)", "relative_intensity": 2, "raman_active": false, "kinetic_energy": "Na 95%"}, {"frequency_cm-1": 224, "symmetry": "Eu (⊥ c)", "relative_intensity": 5, "raman_active": false, "kinetic_energy": "O 61%, Na 28%", "motion": "turns H₄BO₄ groups"}, {"frequency_cm-1": 243, "symmetry": "A2u (∥ c)", "relative_intensity": 6, "raman_active": false, "kinetic_energy": "Na 56%, O 34%"}, {"frequency_cm-1": 331, "symmetry": "A1u", "relative_intensity": null, "raman_active": false, "kinetic_energy": "O 65%, H 31%", "motion": "bends H₄BO₄ groups"}, {"frequency_cm-1": 372, "symmetry": "B2g", "relative_intensity": null, "raman_active": true, "kinetic_energy": "O 89%", "motion": "bends H₄BO₄ groups"}, {"frequency_cm-1": 410, "symmetry": "B2u", "relative_intensity": null, "raman_active": false, "kinetic_energy": "O 88%", "motion": "bends H₄BO₄ groups"}, {"frequency_cm-1": 434, "symmetry": "A1g", "relative_intensity": null, "raman_active": true, "kinetic_energy": "O 89%", "motion": "bends H₄BO₄ groups"}, {"frequency_cm-1": 439, "symmetry": "A2g", "relative_intensity": null, "raman_active": false, "kinetic_energy": "H 94%", "motion": "bends H₄BO₄ groups"}, {"frequency_cm-1": 497, "symmetry": "Eg", "relative_intensity": null, "raman_active": true, "kinetic_energy": "O 68%, H 24%", "motion": "bends H₄BO₄ groups"}, {"frequency_cm-1": 506, "symmetry": "B1g", "relative_intensity": null, "raman_active": true, "kinetic_energy": "O 82%", "motion": "bends H₄BO₄ groups"}, {"frequency_cm-1": 517, "symmetry": "Eu (⊥ c)", "relative_intensity": 0, "raman_active": false, "kinetic_energy": "O 78%, H 15%", "motion": "bends H₄BO₄ groups"}, {"frequency_cm-1": 528, "symmetry": "A2u (∥ c)", "relative_intensity": 0, "raman_active": false, "kinetic_energy": "O 81%", "motion": "bends H₄BO₄ groups"}, {"frequency_cm-1": 558, "symmetry": "A1u", "relative_intensity": null, "raman_active": false, "kinetic_energy": "H 68%, O 32%", "motion": "bends H₄BO₄ groups"}, {"frequency_cm-1": 628, "symmetry": "Eu (⊥ c)", "relative_intensity": 60, "raman_active": false, "kinetic_energy": "H 92%", "motion": "bends H₄BO₄ groups"}, {"frequency_cm-1": 670, "symmetry": "B1u", "relative_intensity": null, "raman_active": false, "kinetic_energy": "H 97%", "motion": "bends H₄BO₄ groups"}, {"frequency_cm-1": 688, "symmetry": "Eg", "relative_intensity": null, "raman_active": true, "kinetic_energy": "H 81%, O 18%", "motion": "bends H₄BO₄ groups"}, {"frequency_cm-1": 741, "symmetry": "B2u", "relative_intensity": null, "raman_active": false, "kinetic_energy": "O 94%", "motion": "stretches B–O symmetrically"}, {"frequency_cm-1": 746, "symmetry": "A1g", "relative_intensity": null, "raman_active": true, "kinetic_energy": "O 95%", "motion": "stretches B–O symmetrically"}, {"frequency_cm-1": 796, "symmetry": "B2g", "relative_intensity": null, "raman_active": true, "kinetic_energy": "H 89%", "motion": "bends H₄BO₄ groups"}, {"frequency_cm-1": 860, "symmetry": "B1g", "relative_intensity": null, "raman_active": true, "kinetic_energy": "B 54%, H 27%, O 19%", "motion": "stretches B–O antisymmetrically"}, {"frequency_cm-1": 873, "symmetry": "A2u (∥ c)", "relative_intensity": 11, "raman_active": false, "kinetic_energy": "B 55%, H 26%, O 19%", "motion": "stretches B–O antisymmetrically"}, {"frequency_cm-1": 936, "symmetry": "Eu (⊥ c)", "relative_intensity": 92, "raman_active": false, "kinetic_energy": "B 52%, O 30%, H 19%", "motion": "stretches B–O antisymmetrically"}, {"frequency_cm-1": 948, "symmetry": "Eg", "relative_intensity": null, "raman_active": true, "kinetic_energy": "B 47%, O 29%, H 24%", "motion": "stretches B–O antisymmetrically"}, {"frequency_cm-1": 1146, "symmetry": "B2u", "relative_intensity": null, "raman_active": false, "kinetic_energy": "H 88%", "motion": "bends H₄BO₄ groups"}, {"frequency_cm-1": 1199, "symmetry": "Eu (⊥ c)", "relative_intensity": 5, "raman_active": false, "kinetic_energy": "H 68%, B 26%", "motion": "bends H₄BO₄ groups"}, {"frequency_cm-1": 1200, "symmetry": "B1g", "relative_intensity": null, "raman_active": true, "kinetic_energy": "H 66%, B 23%", "motion": "bends H₄BO₄ groups"}, {"frequency_cm-1": 1204, "symmetry": "Eg", "relative_intensity": null, "raman_active": true, "kinetic_energy": "H 66%, B 28%", "motion": "bends H₄BO₄ groups"}, {"frequency_cm-1": 1208, "symmetry": "A1g", "relative_intensity": null, "raman_active": true, "kinetic_energy": "H 90%", "motion": "bends H₄BO₄ groups"}, {"frequency_cm-1": 1312, "symmetry": "A2u (∥ c)", "relative_intensity": 36, "raman_active": false, "kinetic_energy": "H 69%, B 20%", "motion": "bends H₄BO₄ groups"}, {"frequency_cm-1": 3651, "symmetry": "B1g", "relative_intensity": null, "raman_active": true, "kinetic_energy": "H 94%", "motion": "stretches O–H"}, {"frequency_cm-1": 3664, "symmetry": "Eu (⊥ c)", "relative_intensity": 100, "raman_active": false, "kinetic_energy": "H 94%", "motion": "stretches O–H"}, {"frequency_cm-1": 3664, "symmetry": "Eg", "relative_intensity": null, "raman_active": true, "kinetic_energy": "H 94%", "motion": "stretches O–H"}, {"frequency_cm-1": 3667, "symmetry": "B2u", "relative_intensity": null, "raman_active": false, "kinetic_energy": "H 94%", "motion": "stretches O–H"}, {"frequency_cm-1": 3693, "symmetry": "A2u (∥ c)", "relative_intensity": 38, "raman_active": false, "kinetic_energy": "H 94%", "motion": "stretches O–H"}, {"frequency_cm-1": 3694, "symmetry": "A1g", "relative_intensity": null, "raman_active": true, "kinetic_energy": "H 94%", "motion": "stretches O–H"}]}, "structure": {"origin_choice": 2, "cell": {"a": 7.222, "c": 4.799}, "sites": [["Na", "4d", 0, 0, 0], ["H", "8i", 0.25, 0.0195, 0.4348], ["B", "2b", 0.75, 0.25, 0.5], ["O", "8i", 0.25, 0.5871, 0.3125], ["Cl", "2c", 0.25, 0.25, 0.7627]], "relaxed_in": "r²SCAN", "starting_structure": "a measured one from the Crystallography Open Database"}, "ground_state": {"method": "r²SCAN", "program": "dft", "energy_above_hull_meV_per_atom": 0, "magnetic_order": "none"}, "notes_on_the_results": {"notes": ["The second strongest line, at 936 cm⁻¹, is 92% as strong as the strongest, so a small error could make them change places.", "The Born charges, as means over directions and each element's atoms, are 1.08 for Na, 0.44 for H, 2.14 for B, −1.25 for O and −1.08 for Cl. A line's dipole needn't follow from the mean Born charges, since their principal values run from −1.76 to −0.93 for O."]}, "run_times": {"this_property": ["r²SCAN DFPT Γ-point phonons, permittivity and Born charges with their ground state (24 atoms, 48 k-points, further k-points of its own for the field's response): 30 s on 16 vCPUs (Intel Xeon)."]}}